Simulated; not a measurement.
{"formula": "MnGeP2", "space_group": "I-42d", "property": "formation and cohesive energy", "units": {"formation energy": "eV per atom", "cohesive energy": "eV per atom"}, "notes": ["These energies are for 0 K, without zero-point motion, and without spin–orbit coupling unless their method names it.", "The starting structure is a calculated one from the Alexandria database, with 8 atoms in the primitive cell.", "Each ground state has the lowest of a few collinear magnetic orders, which needn't be the real crystal's.", "A method without structure_from relaxed the crystal itself. Its time sums all of its runs on this crystal, with any search of magnetic orders. A method with structure_from starts from that ground state, whose runs its time leaves out, and so does one with relaxed_again_from, which then relaxes the crystal by its own method. Runs on elements and free atoms, which many crystals share, are mostly left out too. Machines differ, so like runs' times can differ severalfold. K-points are counted before symmetry."], "caution": "Some of these results are doubtful; see the notes after them.", "calculated": {"the local density approximation": [{"method": "LDA", "program": "our DFT code", "notes": ["Its PAW files were made for PBE, and in tests two programs' LDA formation energies typically differed by 0.01 eV per atom, and by 0.02 in oxides."], "values": {"formation energy": 0.027}, "magnetic_order": "none", "vCPU_hours": 0.83, "longest_run": "Our DFT code, LDA relaxation (8 atoms, 245 k-points, spin-polarised, 9 steps): 39 s on 4 vCPUs (Intel Xeon)", "notes_on_the_results": {"notes": ["Its formation energy is from α-Mn (space group I-43m), Ge (space group Fd-3m) and black P (space group Cmce; measured enthalpies usually start from red P or else from white P, which lies higher)."]}}], "GGAs": [{"method": "AM05", "program": "VASP 6.6.1", "values": {"formation energy": -0.026}, "magnetic_order": "antiferromagnetic", "notes_on_the_results": {"notes": ["Its formation energy is from fcc Mn (space group Fm-3m, not its usual form), Ge (space group Fd-3m) and black P (space group Cmce; measured enthalpies usually start from red P or else from white P, which lies higher)."]}}, {"method": "BLYP", "program": "our DFT code", "values": {"formation energy": -0.144}, "magnetic_order": "antiferromagnetic", "vCPU_hours": 0.42, "longest_run": "Our DFT code, BLYP single point with band energies (8 atoms, 245 k-points, bands at 128 k-points, spin-polarised): 25 s on 16 vCPUs (AMD EPYC)"}, {"method": "PBE", "program": "VASP 6.6.1", "values": {"formation energy": -0.093}, "magnetic_order": "antiferromagnetic"}, {"method": "PBE", "program": "our DFT code", "values": {"formation energy": -0.096}, "magnetic_order": "antiferromagnetic", "vCPU_hours": 0.68, "longest_run": "Our DFT code, PBE relaxation (8 atoms, 245 k-points, spin-polarised, 8 steps): 28 s on 4 vCPUs (Intel Xeon)"}, {"method": "PBEsol", "program": "our DFT code", "values": {"formation energy": -0.024}, "magnetic_order": "antiferromagnetic", "vCPU_hours": 0.78, "longest_run": "Our DFT code, PBEsol single point (8 atoms, 600 k-points, spin-polarised): 24 s on 4 vCPUs (AMD EPYC)"}, {"method": "PBEsol", "program": "VASP 6.6.1", "values": {"formation energy": -0.02}, "magnetic_order": "antiferromagnetic"}, {"method": "revPBE", "program": "our DFT code", "values": {"formation energy": -0.125}, "magnetic_order": "antiferromagnetic", "vCPU_hours": 0.56, "longest_run": "Our DFT code, revPBE single point (16 atoms, 128 k-points, spin-polarised, light settings): 30 s on 16 vCPUs (Intel Xeon)"}, {"method": "RPBE", "program": "our DFT code", "values": {"formation energy": -0.137}, "magnetic_order": "antiferromagnetic", "vCPU_hours": 0.58, "longest_run": "Our DFT code, RPBE relaxation (16 atoms, 128 k-points, spin-polarised, 6 steps): 42 s on 16 vCPUs (AMD EPYC)"}], "GGAs with dispersion forces": [{"method": "BEEF-vdW", "program": "VASP 6.6.1", "values": {"formation energy": -0.161}, "magnetic_order": "antiferromagnetic"}, {"method": "optB86b-vdW", "program": "VASP 6.6.1", "values": {"formation energy": -0.072}, "magnetic_order": "antiferromagnetic"}, {"method": "optB88-vdW", "program": "VASP 6.6.1", "values": {"formation energy": -0.105}, "magnetic_order": "antiferromagnetic"}, {"method": "PBE+D3", "program": "our DFT code", "caution": "Some of these results are doubtful; see the notes after them.", "values": {"formation energy": -0.132}, "magnetic_order": "antiferromagnetic", "vCPU_hours": 0.78, "longest_run": "Our DFT code, PBE+D3 relaxation (8 atoms, 245 k-points, spin-polarised, 7 steps): 24 s on 4 vCPUs (Intel Xeon)"}, {"method": "rev-vdW-DF2", "program": "VASP 6.6.1", "values": {"formation energy": -0.071}, "magnetic_order": "antiferromagnetic"}, {"method": "revPBE+D3", "program": "our DFT code", "caution": "Some of these results are doubtful; see the notes after them.", "values": {"formation energy": -0.172}, "magnetic_order": "antiferromagnetic", "vCPU_hours": 0.97, "longest_run": "Our DFT code, revPBE+D3 single point (16 atoms, 128 k-points, spin-polarised, light settings): 30 s on 16 vCPUs (Intel Xeon)"}, {"method": "rVV10", "program": "VASP 6.6.1", "values": {"formation energy": -0.079}, "magnetic_order": "antiferromagnetic"}, {"method": "vdW-DF-cx", "program": "VASP 6.6.1", "values": {"formation energy": -0.052}, "magnetic_order": "antiferromagnetic", "notes_on_the_results": {"notes": ["Its formation energy is from antiferromagnetic fcc Mn (space group Fm-3m, not its usual form), Ge (space group Fd-3m) and black P (space group Cmce; measured enthalpies usually start from red P or else from white P, which lies higher)."]}}, {"method": "vdW-DF2", "program": "VASP 6.6.1", "values": {"formation energy": -0.156}, "magnetic_order": "antiferromagnetic"}, {"method": "vdW-DF3-opt2", "program": "VASP 6.6.1", "values": {"formation energy": -0.062}, "magnetic_order": "antiferromagnetic", "notes_on_the_results": {"notes": ["Its formation energy is from antiferromagnetic fcc Mn (space group Fm-3m, not its usual form), Ge (space group Fd-3m) and black P (space group Cmce; measured enthalpies usually start from red P or else from white P, which lies higher)."]}}], "meta-GGAs": [{"method": "LAK", "program": "VASP 6.6.1", "values": {"formation energy": -0.322}, "magnetic_order": "antiferromagnetic"}, {"method": "MS2", "program": "VASP 6.6.1", "values": {"formation energy": -0.156}, "magnetic_order": "antiferromagnetic", "notes_on_the_results": {"notes": ["Its formation energy is from antiferromagnetic distorted δ-Mn (space group I4/mmm, not its usual form), Ge (space group Fd-3m) and black P (space group Cmce; measured enthalpies usually start from red P or else from white P, which lies higher)."]}}, {"method": "OFR2", "program": "VASP 6.6.1", "notes": ["In our tests this functional took one or more elements, which it isn't run on, to energies that seem too low by over 0.1 eV per atom. A compound could do the same."], "values": {"formation energy": -0.143}, "magnetic_order": "antiferromagnetic"}, {"method": "revTPSS", "program": "VASP 6.6.1", "notes": ["In our tests this functional took one or more elements, which it isn't run on, to energies that seem too low by over 0.1 eV per atom. A compound could do the same."], "values": {"formation energy": -0.045}, "magnetic_order": "antiferromagnetic"}, {"method": "r²SCAN", "program": "our DFT code", "values": {"formation energy": -0.274, "cohesive energy": 3.74}, "magnetic_order": "antiferromagnetic", "vCPU_hours": 0.49, "longest_run": "Our DFT code, r²SCAN single point (16 atoms, 128 k-points, spin-polarised, light settings): 25 s on 16 vCPUs (Intel Xeon)", "notes_on_the_results": {"notes": ["Its formation energy is from antiferromagnetic δ-Mn (space group Im-3m, lower in r²SCAN than its usual form), Ge (space group Fd-3m) and black P (space group Cmce; measured enthalpies usually start from red P or else from white P, which lies higher)."]}}, {"method": "r²SCAN", "program": "VASP 6.6.1", "values": {"formation energy": -0.272, "cohesive energy": 3.75}, "magnetic_order": "antiferromagnetic", "notes_on_the_results": {"notes": ["Its formation energy is from antiferromagnetic δ-Mn (space group Im-3m, lower in r²SCAN than its usual form), Ge (space group Fd-3m) and black P (space group Cmce; measured enthalpies usually start from red P or else from white P, which lies higher)."]}}, {"method": "r²SCAN", "program": "ABINIT 10.8.3", "values": {"formation energy": -0.274}, "magnetic_order": "antiferromagnetic", "notes_on_the_results": {"notes": ["Its formation energy is from antiferromagnetic δ-Mn (space group Im-3m, lower in r²SCAN than its usual form), Ge (space group Fd-3m) and black P (space group Cmce; measured enthalpies usually start from red P or else from white P, which lies higher)."]}}, {"method": "r²SCAN+D3", "program": "our DFT code", "caution": "Some of these results are doubtful; see the notes after them.", "values": {"formation energy": -0.293}, "magnetic_order": "antiferromagnetic", "vCPU_hours": 0.7, "longest_run": "Our DFT code, r²SCAN+D3 single point (8 atoms, 600 k-points, spin-polarised): 38 s on 4 vCPUs (Intel Xeon)"}, {"method": "r²SCAN+D4", "program": "our DFT code", "values": {"formation energy": -0.284}, "magnetic_order": "antiferromagnetic", "vCPU_hours": 0.72, "longest_run": "Our DFT code, r²SCAN+D4 single point (8 atoms, 600 k-points, spin-polarised): 39 s on 4 vCPUs (Intel Xeon)"}, {"method": "r²SCAN+rVV10", "program": "our DFT code", "values": {"formation energy": -0.261, "cohesive energy": 3.91}, "magnetic_order": "antiferromagnetic", "vCPU_hours": 0.74, "longest_run": "Our DFT code, r²SCAN+rVV10 single point (16 atoms, 128 k-points, spin-polarised, light settings): 35 s on 16 vCPUs (AMD EPYC)", "notes_on_the_results": {"notes": ["Its formation energy is from antiferromagnetic δ-Mn (space group Im-3m, lower in r²SCAN+rVV10 than its usual form), Ge (space group Fd-3m) and black P (space group Cmce; measured enthalpies usually start from red P or else from white P, which lies higher)."]}}, {"method": "SCAN", "program": "VASP 6.6.1", "values": {"formation energy": -0.227}, "magnetic_order": "antiferromagnetic"}], "hybrid functionals": [{"method": "B3LYP", "program": "our DFT code", "values": {"formation energy": -0.343}, "magnetic_order": "antiferromagnetic", "vCPU_hours": 2.3, "longest_run": "Our DFT code, B3LYP single point (8 atoms, 32 k-points, spin-polarised): 1.9 min on 16 vCPUs (AMD EPYC)"}, {"method": "HSE06", "program": "our DFT code", "values": {"formation energy": -0.302}, "magnetic_order": "antiferromagnetic", "vCPU_hours": 2.6, "longest_run": "Our DFT code, HSE06 single point with band energies (8 atoms, 75 k-points, bands at 5 k-points, spin-polarised): 1.9 min on 16 vCPUs (Intel Xeon)"}, {"method": "HSEsol", "program": "our DFT code", "values": {"formation energy": -0.286}, "magnetic_order": "antiferromagnetic", "vCPU_hours": 4.3, "longest_run": "Our DFT code, HSEsol relaxation (8 atoms, 32 k-points, spin-polarised, 4 steps): 4.5 min on 16 vCPUs (Intel Xeon)"}, {"method": "PBE0", "program": "our DFT code", "values": {"formation energy": -0.31}, "magnetic_order": "antiferromagnetic", "vCPU_hours": 2.2, "longest_run": "Our DFT code, PBE0 relaxation (8 atoms, 32 k-points, spin-polarised, 5 steps): 81 s on 16 vCPUs (Intel Xeon)"}, {"method": "r²SCAN0", "program": "our DFT code", "values": {"formation energy": -0.346}, "magnetic_order": "antiferromagnetic", "vCPU_hours": 3.3, "longest_run": "Our DFT code, r²SCAN0 relaxation (8 atoms, 32 k-points, spin-polarised, 5 steps): 2.2 min on 16 vCPUs (AMD EPYC)"}, {"method": "r²SCANh", "program": "our DFT code", "values": {"formation energy": -0.31}, "magnetic_order": "antiferromagnetic", "vCPU_hours": 1.9, "longest_run": "Our DFT code, r²SCANh single point (8 atoms, 32 k-points, spin-polarised): 65 s on 16 vCPUs (Intel Xeon)"}]}, "without_a_value": [{"methods": ["PBE+U in our DFT code"], "why": "It ran, and gave no value of this that we count."}, {"methods": ["r²SCAN-L in VASP"], "why": "Our set-up doesn't run it."}], "notes_on_the_results": {"notes_on_several_methods": [{"methods": ["BLYP", "PBE", "PBEsol", "revPBE", "RPBE", "BEEF-vdW"], "note": "Its formation energy is from α-Mn (space group I-43m, taken as ferrimagnetic, unlike the real metal), Ge (space group Fd-3m) and black P (space group Cmce; measured enthalpies usually start from red P or else from white P, which lies higher)."}, {"methods": ["optB86b-vdW", "optB88-vdW", "PBE+D3", "rev-vdW-DF2", "revPBE+D3", "rVV10", "vdW-DF2", "OFR2", "revTPSS"], "note": "Its formation energy is from antiferromagnetic γ-Mn (space group I4/mmm, not its usual form), Ge (space group Fd-3m) and black P (space group Cmce; measured enthalpies usually start from red P or else from white P, which lies higher)."}, {"methods": ["PBE+D3", "revPBE+D3", "r²SCAN+D3", "HSE06+D3"], "note": "D3's coefficients change steeply with this crystal's size, which may have given it a false cell, energy, modulus or magnetic order."}, {"methods": ["LAK", "r²SCAN+D3", "r²SCAN+D4", "SCAN", "B3LYP", "HSE06", "HSEsol", "PBE0", "r²SCAN0", "r²SCANh"], "note": "Its formation energy is from antiferromagnetic δ-Mn (space group Im-3m, not its usual form), Ge (space group Fd-3m) and black P (space group Cmce; measured enthalpies usually start from red P or else from white P, which lies higher)."}]}}